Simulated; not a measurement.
{"formula": "MgAu4Zn2", "space_group": "I4/mmm", "property": "orbital make-up of the electronic states", "method": {"name": "r²SCAN, with Löwdin's projections of the states", "program": "our DFT code", "known_error": "In our tests on 61 crystals, our DFT code and VASP agreed within 0.05 eV on a centre and 1 point on a share nine times in ten, but another choice of orbitals often changes a share by 10 to 60% of itself, and typically moves a centre by 0.1 eV, or by 0.3 for an early metal's d and 0.7 for a metal's p."}, "notes": ["Our DFT code projects the states on free atoms' orbitals, made orthogonal by Löwdin's method, and our own script averages over energy, so counts and shares are approximate.", "A shell's centre is the mean energy of the middle 80% of its filled states, over all its element's atoms, and its marks are the means around their 10% and 90% points. Its count includes its share of the bonds, so a formally empty shell has one too.", "In our tests against measurement (in arXiv:1505.05245 and arXiv:2007.11150), r²SCAN put the d states of Zn and Cd 1.6 to 3.2 eV too high.", "Energies are from the Fermi level, and states are counted down to −12 eV, or −17 for Zn 3d. A shell may have gaps between its marks, so its centre is a mean and needn't be a level. Weight in a distant band can pull a mark far out, and the centre too.", "Densities of states are of both spins, and are converged to about 5%, except beside narrow peaks and in dips. Those at the Fermi level are averaged over about 0.1 eV, so beside a steep edge they take in its tail.", "These states are calculated without spin–orbit coupling, which would split Au 5d."], "caution": "Some of these results are doubtful; see the notes after them.", "structure": {"cell": {"a": 6.629, "c": 5.616}, "sites": [["Mg", "2a", 0, 0, 0], ["Au", "8f", 0.25, 0.25, 0.25], ["Zn", "4c", 0, 0.5, 0]], "relaxed_in": "r²SCAN", "starting_structure": "a calculated one from the Alexandria database"}, "values": {"filled_shells": {"Au 5d": {"electrons_per_atom": 9.8, "centre_eV": -4.82, "lower_mark_eV": -6.5, "upper_mark_eV": -3.5}, "Zn 3d": {"electrons_per_atom": 10.0, "centre_eV": -7.75, "lower_mark_eV": -8.1, "upper_mark_eV": -6.7}}, "states_at_the_fermi_level_per_eV_per_atom": 0.26, "mean_states_per_eV_per_atom_in_ranges_from_the_fermi_level": {"−1.5 to 0 eV": 0.24, "−0.3 to 0 eV": 0.31, "0 to 0.3 eV": 0.24, "0 to 1.5 eV": 0.27}, "shares_at_the_fermi_level_percent": {"Au 5d": 14, "Zn 3d": 1, "the rest": 85}, "states_at_the_fermi_level_per_eV_per_atom_of_its_element": {"Au 5d": 0.064, "Zn 3d": 0.006}}, "ground_state": {"method": "r²SCAN", "program": "our DFT code", "energy_above_hull_meV_per_atom": 68, "magnetic_order": "none"}, "notes_on_the_results": {"notes": ["Within 1.5 eV of the Fermi level the density of states, per eV and atom and averaged over about 0.1 eV, is highest (0.32) at −0.20 eV. Within 1.5 eV of the Fermi level it is lowest (0.19) at −1.30 eV.", "The rest of the states lies in shells that aren't named, such as most elements' outer s, or in no orbital, as between the atoms. At the Fermi level it is so large that the named shells are a poor description. Most metals' empty p shells aren't projected on, so their neighbours' counts and shares take in part of that weight."]}, "run_times": {"this_property": ["Our DFT code, r²SCAN single point with density of states (7 atoms, 8×8×8 k-mesh, 15×15×15 k-mesh for the density of states): 13 s on 16 vCPUs (AMD EPYC)."]}}